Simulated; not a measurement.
{"formula": "HfMnSi2", "space_group": "Immm", "property": "relaxed structure and formation energy", "method": {"name": "r²SCAN", "program": "dft", "known_error": "On magnetic metals in our tests, it missed measured formation enthalpies by 0.08 eV per atom and volumes by 2% on average. Its competing phases and elements may have used any of our builds. Put on one zero, their energies agreed within 0.13 meV per atom in nine of ten, but about one magnetic run in fifty ended in another state."}, "notes": ["A learned potential took the relaxation's first steps, and DFT finished it. No distortion of lower symmetry was looked for, except any that an order of spins or orbitals brings, so the crystal may be unstable against one.", "The values with spin–orbit coupling rest on a further run, with no atom moved and the spins started along c. All the others leave it out.", "The hull is built from a list of measured and predicted phases of these elements, in the same method. Most of those were relaxed by a learned potential and then loosely by DFT, which in a few left the potential's cell as it was.", "In our tests the cohesive energies of 22 transition metals missed by 0.4 eV per atom on average, and a compound carries its elements' errors in proportion.", "The states at the Fermi level are averaged over about 0.1 eV.", "A label such as Hf1 counts that element's sites, in the structure's order.", "The formation energy is relative to hcp Hf, antiferromagnetic δ-Mn (lower in r²SCAN than its usual form) and diamond Si.", "r²SCAN can give a metal moments that are too large, or that the real one lacks, and can choose the wrong order."], "values": {"formation_energy_eV_per_atom": -0.614, "energy_above_hull_meV_per_atom": 0, "cohesive_energy_eV_per_atom": 5.35, "band_gap_eV": 0.0, "states_at_fermi_level_per_eV_per_atom": 0.35, "unenhanced_sommerfeld_coefficient_mJ_per_K2_per_mol_of_atoms": 0.83, "density_g_per_cm3": 8.38, "volume_Å3_per_atom": 14.35, "magnetic_order": "antiferromagnetic", "kind_of_order_is_decided_in_this_method": true, "net_moment_μB_per_formula_unit": 0.0, "formation_energy_with_spin_orbit_eV_per_atom": -0.615, "band_gap_with_spin_orbit_eV": 0.0, "states_at_fermi_level_with_spin_orbit_per_eV_per_atom": 0.36, "dimensions_of_bonding": 3, "is_polar": false, "nearest_neighbours_Å": {"Si–Si": 2.34, "Mn–Si": 2.36, "Hf–Si": 2.71}, "neighbours": {"Hf1": "7 Si at 2.71 to 2.82 Å, 6 Mn (4 at 3.00 and 2 at 3.12 Å) and 4 Hf at 3.28 Å", "Hf2": "8 Si at 2.74 to 2.88 Å, 4 Mn (2 at 2.96 and 2 at 3.02 Å) and 3 Hf (1 at 3.23 and 2 at 3.28 Å)", "Mn1": "6 Si (2 at 2.36, 2 at 2.37 and 2 at 2.48 Å) and 6 Hf (4 at 3.02 and 2 at 3.12 Å) [icosahedron]", "Mn2": "6 Si (2 at 2.44, 2 at 2.45 and 2 at 2.49 Å), 2 Mn at 2.55 Å and 4 Hf (2 at 2.96 and 2 at 3.00 Å) [icosahedron]", "Si1": "2 Mn at 2.37 Å, 2 Si at 2.48 and 2.63 Å and 6 Hf (2 at 2.75 and 4 at 2.78 Å)", "Si2": "2 Mn at 2.36 Å, 2 Si at 2.47 and 2.63 Å and 4 Hf at 2.88 Å", "Si3": "4 Mn at 2.49 Å, 3 Hf (1 at 2.71 and 2 at 2.74 Å) and 6 Si (2 at 2.97 and 4 at 3.01 Å)", "Si4": "4 Mn at 2.44 Å, 4 Hf (2 at 2.76 and 2 at 2.82 Å) and 4 Si (2 at 2.85 and 2 at 2.97 Å) [distorted icosahedron]", "Si5": "2 Si at 2.34 and 2.85 Å, 3 Mn (2 at 2.45 and 1 at 2.48 Å) and 3 Hf (1 at 2.77 and 2 at 2.80 Å)"}, "lowest_mixture_of_other_formulas": [{"formula": "HfSi", "space_group": "Pnma", "share_of_atoms": 0.5, "formation_energy_eV_per_atom": -0.857, "structure_is_from": "the Materials Project"}, {"formula": "MnSi", "space_group": "P2_13", "share_of_atoms": 0.5, "formation_energy_eV_per_atom": -0.332, "structure_is_from": "the Materials Project"}], "energy_above_that_mixture_meV_per_atom": -20}, "structure": {"cell": {"a": 5.104, "b": 7.872, "c": 17.146}, "sites": [["Hf", "4i", 0, 0, 0.1411], ["Hf", "8l", 0, 0.2593, 0.4057], ["Mn", "4g", 0, 0.2511, 0], ["Mn", "8k", 0.25, 0.25, 0.25], ["Si", "4e", 0.2575, 0, 0], ["Si", "4f", 0.2581, 0.5, 0], ["Si", "4i", 0, 0, 0.2991], ["Si", "4j", 0.5, 0, 0.211], ["Si", "8l", 0, 0.3512, 0.1372]], "relaxed_in": "r²SCAN", "before_relaxation": {"source": "a guess, made by putting other elements into another crystal's structure, and relaxing or resizing it with learned potentials", "space_group": "Immm", "cell": {"a": 5.098, "b": 7.823, "c": 17.139}, "sites": [["Hf", "4i", 0, 0, 0.1411], ["Hf", "8l", 0, 0.2576, 0.4063], ["Mn", "4g", 0, 0.2509, 0], ["Mn", "8k", 0.25, 0.25, 0.25], ["Si", "4e", 0.2562, 0, 0], ["Si", "4f", 0.2539, 0.5, 0], ["Si", "4i", 0, 0, 0.2991], ["Si", "4j", 0.5, 0, 0.2102], ["Si", "8l", 0, 0.3495, 0.1362]]}}, "notes_on_the_results": {"notes": ["Another structure of this formula, one from the Materials Project in space group Pbam, is level with the crystal, and has nearly the same volume.", "The relaxed crystal is itself among the listed phases, one built by analogy with a form of ZrMnSi₂."]}, "run_times": {"relaxation_and_ground_state": ["The learned potential PET-OMat, first guess at the structure, which DFT may not use (24 atoms): 9 s on 4 vCPUs (Intel Xeon).", "r²SCAN single point, 2 runs (24 atoms, 36 k-points, spin-polarised): 28 to 30 s each on 4 vCPUs (Intel Xeon).", "r²SCAN single point, 27 runs: from 9 s (24 atoms, 135 k-points, light settings) to 4.9 min (48 atoms, 120 k-points, spin-polarised, light settings) on 16 vCPUs (Intel Xeon), summing to 40 min.", "r²SCAN relaxation, 5 runs (spin-polarised): from 49 s (24 atoms, 135 k-points, 5 steps) to 3.0 min (48 atoms, 64 k-points, 7 steps) on 16 vCPUs (Intel Xeon), summing to 8.7 min.", "r²SCAN single point, 4 runs (spin-polarised, light settings): from 2.5 min (48 atoms, 72 k-points) to 3.1 min (24 atoms, 135 k-points) on 16 vCPUs (Intel Xeon), summing to 11 min.", "r²SCAN single point with band energies (48 atoms, 140 k-points, bands at 96 k-points, spin-polarised): 3.9 min on 16 vCPUs (Intel Xeon).", "r²SCAN single point with density of states (48 atoms, 30 k-points, 240-point k-mesh for the density of states, spin-polarised): 2.5 min on 16 vCPUs (Intel Xeon).", "r²SCAN+SOC single point with density of states (48 atoms, 30 k-points, 240-point k-mesh for the density of states): 7.7 min on 16 vCPUs (Intel Xeon).", "Together these used 20 vCPU-hours."]}}